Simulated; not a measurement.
{"material": "amorphous SiO₂/largely crystalline HfO₂ with an oxide layer of 75% P and 25% Po", "family": "dipole layers between amorphous silica and largely crystalline hafnia", "design": {"dopant": "P", "codopant": "Po", "share": 25}, "added_cations_1e14_per_cm2": {"P": 5.44, "Po": 1.81}, "method": "Learned potentials made this structure. NEP89 quenched the two films, and PET-MAD relaxed them, and then, with every mass set to 25 u, melted the middle of the stack at 5000 K, held it at 3200 K for 4.5 ps, cooled it to 1400 K in 9 ps and then to 100 K, and relaxed it. r²SCAN at 500 eV (PAW, Γ point, dipole correction) then relaxed it for up to 12 steps, towards 0.12 eV/Å. Atoms tagged 0 stayed where the potentials put them, and those tagged 2 moved as one body. The undoped stacks' and crystalline oxides' values were calculated beforehand in the DFT code, with the same PAW files. A threshold shift is the vacuum step of a blank, which is the same stack with a layer of HfO₂, less this stack's. In trials with P alone, no chain of bonds joined the silica to the hafnia in 3 of 16 cells. The shift of such a cell is that of two separate faces with the oxide between them, and not of a bonded gate stack.", "check_against_measurements": "This method missed its check: for six elements, differences between mean shifts were 0.32 V off, where 0.25 was allowed and predicting no change gives 0.44. That supports a large change's direction, and not its size. The other quantities are unchecked. No measured shift was compared for P. No measured shift was compared for Po.", "limits": "There is no silicon channel, gate metal or fixed charge, and the layer was put at the interface by hand. The potentials have no explicit long-range electrostatics. PET-MAD's energies favour large dipoles more than r²SCAN's do, so it probably exaggerates differences between layers. The slab's free faces can set its gap. The melt's height is fixed by an assumed volume for each oxide, which the added thickness mostly repeats.", "note": "This is one small glass. Its step scatters from glass to glass by 0.6 to 1.2 V, depending on the layer, so only the mean of many is a prediction. A state's shares are as the DFT code divides it among the atoms, and another division would give other shares.", "zero_of_the_shifts": "The blank only adds HfO₂ to HfO₂, which should shift nothing, yet its vacuum step lies 0.26 ± 0.05 V from that of the stack with no layer, for an unknown cause. So the zero of these shifts is unsure by about that much, and those from the blank were mostly more negative than the measured ones.", "threshold_shift_of_all_cells_V": {"mean": -1.216, "standard_error": 0.086, "cells": 121, "mean_from_the_stack_with_no_layer": -0.967}, "r2SCAN": {"vacuum_step_hafnia_less_silica_eV": 0.046, "slab_gap_eV": 2.357, "highest_filled_state_shares": {"O": 0.95, "Si": 0.0, "Hf": 0.05, "P": 0.0, "Po": 0.0}, "lowest_empty_state_shares": {"O": 0.49, "Si": 0.0, "Hf": 0.02, "P": 0.03, "Po": 0.47}, "threshold_shift_V": -1.639, "largest_force_left_eV_per_angstrom": 0.1, "dopants": {"P": {"effective_coordination_number": 3.9, "oxygen_bond_angstrom": 1.537, "share_of_its_oxygens_on_Si": 0.09, "share_of_its_oxygens_on_Hf": 0.57}, "Po": {"effective_coordination_number": 3.46, "oxygen_bond_angstrom": 2.067, "share_of_its_oxygens_on_Si": 0.0, "share_of_its_oxygens_on_Hf": 0.29}}, "Si_O_Si_bridges": 47, "oxygens_on_one_Si": 2, "O_O_bonds": 0}, "structure_from_the_learned_potentials": {"cell_angstrom": [10.5, 10.5, 30.0], "elements": "O O O Si O O Si O O Si Si Si O O Si Si O Si O Si O Si Si Si O O Si O Si O O O Si Si O O Si O O Si O O Si O O O O O O O O O O Si O Si Si O O Si O O O O O O O O Si O O O O O O O Hf Hf Hf Hf Hf Hf O Hf O Hf O O O O Hf O Hf O O O Hf O O Hf O O O O O O Hf Hf O O O O Hf Hf O O O O O O O O O O Hf O O O O O Hf Hf Hf Hf O Hf O Hf O O O O O Hf O O O P P O P O O O O O O O O P O O O O Po P O Po O P O", "tags": "100100001000001110111101111100100010100001000010111100110001100001110101211222212111111212221122221122111111212121212111212221212211222212121221111111111111111111111111111", "positions_angstrom": [[1.412, 10.262, 12.569], [1.394, 6.51, 7.349], [8.62, 4.161, 5.091], [0.443, 6.565, 10.932], [8.257, 10.079, 8.631], [5.277, 7.773, 5.563], [3.845, 8.242, 6.131], [9.301, 0.424, 6.529], [5.081, 8.347, 10.075], [4.896, 7.31, 8.842], [1.675, 0.043, 8.717], [8.517, 4.153, 8.219], [9.757, 8.275, 7.263], [2.667, 0.768, 7.68], [8.442, 10.017, 10.258], [7.038, 2.272, 10.974], [5.69, 2.356, 11.885], [6.628, 7.547, 6.417], [4.276, 5.96, 9.53], [2.715, 0.199, 11.731], [4.045, 2.238, 9.834], [7.449, 7.668, 12.182], [4.367, 3.67, 6.134], [4.653, 8.305, 11.65], [10.026, 10.012, 10.667], [9.923, 5.431, 11.522], [8.413, 4.97, 11.135], [0.453, 7.858, 11.932], [2.022, 5.938, 5.966], [6.277, 7.185, 7.984], [7.919, 8.621, 10.952], [3.202, 4.806, 6.0], [3.911, 0.792, 6.669], [8.727, 9.536, 7.18], [6.544, 2.595, 9.445], [3.847, 7.892, 7.735], [0.109, 9.446, 12.083], [3.892, 2.138, 5.711], [4.679, 3.568, 7.723], [0.535, 7.675, 8.069], [0.061, 2.708, 6.26], [8.046, 3.436, 11.545], [7.195, 4.681, 5.762], [7.486, 8.92, 6.349], [1.434, 8.998, 8.313], [0.747, 5.16, 5.249], [9.484, 9.87, 13.176], [3.81, 9.864, 5.888], [10.484, 7.091, 9.478], [7.712, 0.803, 10.94], [3.483, 4.786, 18.272], [3.122, 1.717, 12.169], [7.202, 4.192, 7.299], [10.064, 4.243, 5.911], [7.421, 6.095, 11.762], [3.452, 5.707, 10.925], [5.148, 2.332, 8.652], [7.341, 6.294, 5.7], [0.371, 0.977, 8.516], [4.175, 2.679, 11.388], [2.302, 0.1, 10.183], [2.702, 7.331, 5.377], [9.688, 4.899, 7.362], [8.979, 2.593, 8.336], [5.714, 4.137, 5.284], [1.852, 5.8, 10.753], [3.83, 4.259, 11.55], [8.268, 5.0, 9.54], [9.943, 1.676, 7.384], [3.806, 6.942, 11.922], [5.21, 1.019, 7.665], [3.93, 9.682, 12.009], [10.052, 0.809, 24.909], [3.497, 8.573, 14.732], [8.068, 3.495, 19.914], [1.302, 3.202, 22.893], [3.055, 4.62, 23.374], [1.302, 1.957, 24.481], [8.308, 7.202, 24.484], [8.418, 5.359, 20.488], [6.554, 4.621, 23.374], [10.474, 10.068, 17.0], [7.376, 4.722, 17.065], [8.412, 8.975, 20.456], [5.206, 3.364, 19.55], [1.288, 10.465, 20.49], [9.612, 7.106, 20.602], [8.314, 8.451, 22.901], [3.642, 10.018, 16.831], [1.304, 5.73, 23.094], [10.055, 9.866, 23.387], [1.306, 8.452, 22.901], [1.241, 3.307, 20.747], [10.135, 4.541, 21.267], [10.058, 8.498, 24.863], [3.054, 8.5, 24.857], [8.304, 1.955, 24.479], [3.052, 3.252, 24.849], [4.054, 7.11, 20.598], [8.383, 1.877, 20.9], [10.053, 3.251, 24.854], [4.803, 0.482, 23.09], [0.014, 1.744, 20.808], [9.308, 5.406, 18.531], [9.743, 8.824, 18.432], [8.248, 0.294, 19.762], [4.693, 8.953, 20.65], [5.372, 3.846, 17.471], [4.806, 5.734, 23.086], [1.894, 4.111, 16.395], [6.551, 3.251, 24.845], [2.62, 1.796, 20.231], [3.052, 9.868, 23.383], [3.313, 0.963, 18.181], [3.059, 6.057, 24.902], [6.503, 1.603, 21.484], [8.306, 0.478, 23.095], [1.228, 3.821, 18.79], [1.662, 8.599, 19.76], [3.096, 9.992, 21.35], [3.053, 0.812, 24.905], [0.753, 1.341, 16.043], [1.301, 0.48, 23.096], [4.801, 3.208, 22.89], [6.553, 9.869, 23.382], [5.639, 5.885, 18.607], [6.555, 6.058, 24.901], [4.683, 0.428, 19.547], [8.309, 3.202, 22.893], [8.306, 5.731, 23.09], [0.385, 7.366, 19.111], [4.74, 2.007, 20.895], [4.802, 1.957, 24.475], [4.807, 7.204, 24.48], [10.054, 6.056, 24.906], [10.055, 4.617, 23.378], [3.065, 4.335, 21.231], [1.305, 7.203, 24.485], [6.56, 9.301, 21.271], [6.556, 8.5, 24.854], [10.081, 9.736, 21.312], [4.805, 8.456, 22.898], [6.551, 0.811, 24.903], [4.65, 5.31, 20.402], [9.066, 2.976, 17.613], [1.327, 0.362, 18.447], [8.735, 2.409, 15.25], [6.278, 7.281, 18.4], [3.043, 8.761, 16.181], [3.746, 7.479, 16.838], [8.832, 4.551, 17.359], [9.772, 4.807, 16.154], [4.949, 5.065, 15.864], [5.954, 8.12, 12.586], [6.726, 2.227, 16.866], [8.344, 7.76, 13.557], [9.582, 8.963, 15.464], [8.707, 0.616, 17.027], [6.502, 5.217, 21.262], [8.608, 9.177, 14.312], [6.655, 7.404, 16.896], [7.338, 9.861, 14.571], [5.418, 8.465, 18.765], [1.543, 8.767, 16.441], [5.18, 6.985, 15.398], [2.023, 4.719, 17.824], [1.433, 6.123, 17.888], [0.316, 3.105, 15.28], [4.047, 2.413, 17.177], [8.192, 1.977, 16.652], [7.501, 7.28, 19.341]]}, "structure_after_r2SCAN": {"cell_angstrom": [10.5, 10.5, 30.0], "elements": "O O O Si O O Si O O Si Si Si O O Si Si O Si O Si O Si Si Si O O Si O Si O O O Si Si O O Si O O Si O O Si O O O O O O O O O O Si O Si Si O O Si O O O O O O O O Si O O O O O O O Hf Hf Hf Hf Hf Hf O Hf O Hf O O O O Hf O Hf O O O Hf O O Hf O O O O O O Hf Hf O O O O Hf Hf O O O O O O O O O O Hf O O O O O Hf Hf Hf Hf O Hf O Hf O O O O O Hf O O O P P O P O O O O O O O O P O O O O Po P O Po O P O", "tags": "100100001000001110111101111100100010100001000010111100110001100001110101211222212111111212221122221122111111212121212111212221212211222212121221111111111111111111111111111", "positions_angstrom": [[1.382, 10.287, 12.567], [1.394, 6.51, 7.349], [8.62, 4.161, 5.091], [0.446, 6.544, 10.921], [8.257, 10.079, 8.631], [5.277, 7.773, 5.563], [3.845, 8.242, 6.131], [9.301, 0.424, 6.529], [5.047, 8.343, 10.082], [4.896, 7.31, 8.842], [1.675, 0.043, 8.717], [8.517, 4.153, 8.219], [9.757, 8.275, 7.263], [2.667, 0.768, 7.68], [8.43, 9.987, 10.258], [7.041, 2.251, 10.966], [5.694, 2.338, 11.877], [6.628, 7.547, 6.417], [4.27, 5.949, 9.508], [2.702, 0.188, 11.737], [4.046, 2.228, 9.829], [7.411, 7.616, 12.126], [4.367, 3.67, 6.134], [4.629, 8.277, 11.667], [10.009, 9.978, 10.678], [9.884, 5.458, 11.515], [8.392, 4.956, 11.122], [0.526, 7.844, 11.9], [2.022, 5.938, 5.966], [6.277, 7.185, 7.984], [7.894, 8.578, 10.904], [3.202, 4.806, 6.0], [3.911, 0.792, 6.669], [8.727, 9.536, 7.18], [6.546, 2.588, 9.44], [3.847, 7.892, 7.735], [0.114, 9.41, 12.086], [3.892, 2.138, 5.711], [4.679, 3.568, 7.723], [0.535, 7.675, 8.069], [0.061, 2.708, 6.26], [8.058, 3.412, 11.522], [7.195, 4.681, 5.762], [7.486, 8.92, 6.349], [1.434, 8.998, 8.313], [0.747, 5.16, 5.249], [9.488, 9.748, 13.196], [3.81, 9.864, 5.888], [10.488, 7.077, 9.468], [7.699, 0.774, 10.938], [3.595, 4.067, 18.191], [3.128, 1.7, 12.164], [7.202, 4.192, 7.299], [10.064, 4.243, 5.911], [7.33, 6.047, 11.687], [3.443, 5.683, 10.9], [5.148, 2.332, 8.652], [7.341, 6.294, 5.7], [0.371, 0.977, 8.516], [4.179, 2.662, 11.386], [2.301, 0.084, 10.184], [2.702, 7.331, 5.377], [9.688, 4.899, 7.362], [8.979, 2.593, 8.336], [5.714, 4.137, 5.284], [1.84, 5.748, 10.729], [3.839, 4.244, 11.537], [8.265, 4.998, 9.528], [9.943, 1.676, 7.384], [3.79, 6.908, 11.9], [5.21, 1.019, 7.665], [3.888, 9.645, 12.037], [10.262, 0.067, 24.885], [3.519, 7.91, 14.735], [8.293, 2.783, 19.89], [1.513, 2.46, 22.87], [3.266, 3.877, 23.351], [1.513, 1.215, 24.457], [8.519, 6.459, 24.46], [8.633, 4.638, 20.446], [6.765, 3.878, 23.35], [10.598, 9.465, 17.026], [7.47, 4.08, 16.988], [8.603, 8.269, 20.41], [5.377, 2.693, 19.506], [1.466, 9.738, 20.5], [9.806, 6.4, 20.496], [8.524, 7.709, 22.878], [3.708, 9.304, 16.855], [1.515, 4.988, 23.07], [10.266, 9.123, 23.363], [1.516, 7.709, 22.877], [1.44, 2.593, 20.737], [10.347, 3.828, 21.232], [10.269, 7.756, 24.84], [3.264, 7.758, 24.833], [8.514, 1.212, 24.455], [3.263, 2.51, 24.826], [4.242, 6.414, 20.578], [8.599, 1.173, 20.9], [10.264, 2.508, 24.831], [5.014, -0.261, 23.067], [0.224, 1.023, 20.826], [9.425, 4.741, 18.441], [9.849, 8.15, 18.369], [8.464, -0.4, 19.758], [4.89, 8.258, 20.63], [5.47, 3.141, 17.442], [5.016, 4.992, 23.062], [1.976, 3.37, 16.349], [6.762, 2.509, 24.821], [2.809, 1.082, 20.197], [3.262, 9.126, 23.36], [3.458, 0.275, 18.204], [3.269, 5.315, 24.879], [6.703, 0.914, 21.447], [8.516, -0.264, 23.071], [1.356, 3.119, 18.768], [1.809, 7.903, 19.671], [3.282, 9.263, 21.32], [3.264, 0.069, 24.882], [0.85, 0.714, 16.039], [1.512, -0.263, 23.072], [5.012, 2.465, 22.867], [6.764, 9.126, 23.359], [5.746, 5.212, 18.574], [6.766, 5.315, 24.878], [4.869, -0.264, 19.524], [8.52, 2.46, 22.869], [8.517, 4.988, 23.067], [0.536, 6.693, 18.986], [4.949, 1.319, 20.868], [5.013, 1.215, 24.451], [5.017, 6.462, 24.457], [10.265, 5.313, 24.883], [10.266, 3.875, 23.355], [3.281, 3.604, 21.201], [1.516, 6.46, 24.462], [6.761, 8.582, 21.232], [6.767, 7.757, 24.831], [10.275, 8.994, 21.287], [5.015, 7.714, 22.875], [6.762, 0.069, 24.88], [4.868, 4.628, 20.433], [9.17, 2.345, 17.542], [1.456, -0.307, 18.445], [8.846, 1.719, 15.204], [6.404, 6.599, 18.362], [3.095, 8.071, 16.188], [3.8, 6.776, 16.833], [8.929, 3.907, 17.266], [9.852, 4.149, 16.044], [5.014, 4.368, 15.802], [5.947, 8.103, 12.573], [6.838, 1.566, 16.824], [8.372, 7.602, 13.441], [9.729, 8.545, 15.34], [8.821, -0.015, 17.066], [6.726, 4.518, 21.229], [8.685, 8.93, 14.31], [6.731, 6.725, 16.836], [7.444, 9.596, 14.695], [5.547, 7.786, 18.72], [1.6, 8.055, 16.491], [5.23, 6.281, 15.436], [2.133, 3.994, 17.772], [1.546, 5.398, 17.79], [0.417, 2.438, 15.23], [4.17, 1.7, 17.148], [8.303, 1.317, 16.612], [7.641, 6.597, 19.266]]}, "run_times": ["melt and quench of 2 cells with the learned potential PET-MAD, 64 runs (171 atoms): 2,550 to 6,141 s each on 4 vCPUs (AMD EPYC, Intel Xeon).", "r²SCAN relaxation, 126 runs (171 atoms): 370 to 3,231 s each on 16 vCPUs (AMD EPYC, Intel Xeon).", "HSE06 single point, 4 runs (171 atoms): 713 to 1,000 s each on 16 vCPUs (AMD EPYC)."]}